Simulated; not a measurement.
{"series": "dissociative adsorption, as the site changes (reaction: SiCl₃CH₃(g) → SiCl₂CH₃* + Cl*; crystal: 4H-SiC; face: (0001) with bilayer steps; cover of the other sites: H)", "what_changes": "the site", "about": "These values are gathered from the members' own records, and the series may have further members that aren't given here. A pair of members is compared in the methods that have both. The methods disagree on it if two put it in opposite orders, each by more than any stated margin, and it's otherwise too close to tell if one is within that margin. Signs are counted likewise. A percentage is null where the mean size is within the margin. Agreement between methods doesn't show that they're right.", "quantities": [{"quantity": "the barrier from the lowest earlier minimum on the surface to the saddle, in eV", "methods_and_checks": ["Plane-wave PAW DFT on slabs in the DFT code, with no zero-point terms. A learned potential proposed the structures, r²SCAN+rVV10 converged them, and any other method is a single point on those. This sort of step missed our check against measurements. Against 3 measured activation energies of hydrides' and HCl's sticking on Si(001) and Ge(001), with zero-point terms added and the lowest of our mechanisms for each, r²SCAN+rVV10 was off by 0.33 eV on average (98% of their mean size), and too low in each. On the same structures the error was 0.26 eV (77%) in HSE06-D3(BJ), 0.21 eV (62%) in rev-vdW-DF2, 0.19 eV (57%) in RPBE. An apparent activation energy of sticking is only a rough measure of the saddle's energy from the gas. RPBE has no dispersion term, so can put a state that dispersion binds, as it does a large adsorbed molecule, far too high. The methods' agreement is therefore also counted without it."], "members": [{"member": "at an atom of a step's edge and a top atom bonded to it (bare C and bare Si)", "r²SCAN+rVV10": 0.38, "HSE06-D3(BJ)": 0.3, "rev-vdW-DF2": 0.34, "RPBE": 0.63, "ωB97M-V": 0.41}, {"member": "at an atom of a step's edge and the lower terrace's nearest (bare C and bare Si)", "r²SCAN+rVV10": 0.12, "HSE06-D3(BJ)": 0.09, "rev-vdW-DF2": 0.09, "RPBE": 0.29}, {"member": "at two neighbouring atoms of a step's edge (bare C and bare C)", "note": "Its own record lists a doubt. Its saddle is very loose, or another motion's. The program warned of one of its states in rev-vdW-DF2.", "r²SCAN+rVV10": 1.47, "HSE06-D3(BJ)": 1.27, "rev-vdW-DF2": 1.09, "RPBE": 1.77}], "agreement": {"margin": 0.03, "all methods but RPBE": {"on_each_member's_sign": {"agree": 3, "disagree": 0}, "on_each_pair's_order": {"agree": 3, "disagree": 0}}, "all methods": {"on_each_member's_sign": {"agree": 3, "disagree": 0}, "on_each_pair's_order": {"agree": 3, "disagree": 0}}, "HSE06-D3(BJ) against r²SCAN+rVV10": {"on_each_member's_sign": {"agree": 3, "disagree": 0}, "on_each_pair's_order": {"agree": 3, "disagree": 0}, "mean_difference": -0.103, "mean_absolute_difference_as_percent_of_the_mean_size": 15.7, "mean_absolute_difference_in_changes_between_members_as_percent_of_their_mean_size": 12.6}, "rev-vdW-DF2 against r²SCAN+rVV10": {"on_each_member's_sign": {"agree": 3, "disagree": 0}, "on_each_pair's_order": {"agree": 3, "disagree": 0}, "mean_difference": -0.15, "mean_absolute_difference_as_percent_of_the_mean_size": 22.8, "mean_absolute_difference_in_changes_between_members_as_percent_of_their_mean_size": 25.9}, "RPBE against r²SCAN+rVV10": {"on_each_member's_sign": {"agree": 3, "disagree": 0}, "on_each_pair's_order": {"agree": 3, "disagree": 0}, "mean_difference": 0.24, "mean_absolute_difference_as_percent_of_the_mean_size": 36.5, "mean_absolute_difference_in_changes_between_members_as_percent_of_their_mean_size": 9.6}}}, {"quantity": "the largest rise on the whole way from the reactants to the products, any desorption included, in eV", "methods_and_checks": ["Plane-wave PAW DFT on slabs in the DFT code, with no zero-point terms. A learned potential proposed the structures, r²SCAN+rVV10 converged them, and any other method is a single point on those. This sort of step missed our check against measurements. Against 3 measured activation energies of hydrides' and HCl's sticking on Si(001) and Ge(001), with zero-point terms added and the lowest of our mechanisms for each, r²SCAN+rVV10 was off by 0.33 eV on average (98% of their mean size), and too low in each. On the same structures the error was 0.26 eV (77%) in HSE06-D3(BJ), 0.21 eV (62%) in rev-vdW-DF2, 0.19 eV (57%) in RPBE. An apparent activation energy of sticking is only a rough measure of the saddle's energy from the gas. RPBE has no dispersion term, so can put a state that dispersion binds, as it does a large adsorbed molecule, far too high. The methods' agreement is therefore also counted without it."], "members": [{"member": "at an atom of a step's edge and a top atom bonded to it (bare C and bare Si)", "r²SCAN+rVV10": 0.38, "HSE06-D3(BJ)": 0.3, "rev-vdW-DF2": 0.34, "RPBE": 0.78, "ωB97M-V": 0.41}, {"member": "at an atom of a step's edge and the lower terrace's nearest (bare C and bare Si)", "r²SCAN+rVV10": 0.12, "HSE06-D3(BJ)": 0.09, "rev-vdW-DF2": 0.09, "RPBE": 0.82}, {"member": "at two neighbouring atoms of a step's edge (bare C and bare C)", "note": "Its own record lists a doubt. Its saddle is very loose, or another motion's. The program warned of one of its states in rev-vdW-DF2.", "r²SCAN+rVV10": 1.47, "HSE06-D3(BJ)": 1.27, "rev-vdW-DF2": 1.09, "RPBE": 2.01}], "agreement": {"margin": 0.03, "all methods but RPBE": {"on_each_member's_sign": {"agree": 3, "disagree": 0}, "on_each_pair's_order": {"agree": 3, "disagree": 0}}, "all methods": {"on_each_member's_sign": {"agree": 3, "disagree": 0}, "on_each_pair's_order": {"agree": 2, "disagree": 1}}, "HSE06-D3(BJ) against r²SCAN+rVV10": {"on_each_member's_sign": {"agree": 3, "disagree": 0}, "on_each_pair's_order": {"agree": 3, "disagree": 0}, "mean_difference": -0.103, "mean_absolute_difference_as_percent_of_the_mean_size": 15.7, "mean_absolute_difference_in_changes_between_members_as_percent_of_their_mean_size": 12.6}, "rev-vdW-DF2 against r²SCAN+rVV10": {"on_each_member's_sign": {"agree": 3, "disagree": 0}, "on_each_pair's_order": {"agree": 3, "disagree": 0}, "mean_difference": -0.15, "mean_absolute_difference_as_percent_of_the_mean_size": 22.8, "mean_absolute_difference_in_changes_between_members_as_percent_of_their_mean_size": 25.9}, "RPBE against r²SCAN+rVV10": {"on_each_member's_sign": {"agree": 3, "disagree": 0}, "on_each_pair's_order": {"agree": 2, "disagree": 1}, "mean_difference": 0.547, "mean_absolute_difference_as_percent_of_the_mean_size": 83.2, "mean_absolute_difference_in_changes_between_members_as_percent_of_their_mean_size": 22.2}}}, {"quantity": "the saddle's energy from the gas, in eV", "methods_and_checks": ["Plane-wave PAW DFT on slabs in the DFT code, with no zero-point terms. A learned potential proposed the structures, r²SCAN+rVV10 converged them, and any other method is a single point on those. This sort of step missed our check against measurements. Against 3 measured activation energies of hydrides' and HCl's sticking on Si(001) and Ge(001), with zero-point terms added and the lowest of our mechanisms for each, r²SCAN+rVV10 was off by 0.33 eV on average (98% of their mean size), and too low in each. On the same structures the error was 0.26 eV (77%) in HSE06-D3(BJ), 0.21 eV (62%) in rev-vdW-DF2, 0.19 eV (57%) in RPBE. An apparent activation energy of sticking is only a rough measure of the saddle's energy from the gas. RPBE has no dispersion term, so can put a state that dispersion binds, as it does a large adsorbed molecule, far too high. The methods' agreement is therefore also counted without it."], "members": [{"member": "at an atom of a step's edge and a top atom bonded to it (bare C and bare Si)", "r²SCAN+rVV10": -0.34, "HSE06-D3(BJ)": -0.61, "rev-vdW-DF2": -0.34, "RPBE": 0.78, "ωB97M-V": -0.45}, {"member": "at an atom of a step's edge and the lower terrace's nearest (bare C and bare Si)", "r²SCAN+rVV10": -0.35, "HSE06-D3(BJ)": -0.78, "rev-vdW-DF2": -0.5, "RPBE": 0.82}, {"member": "at two neighbouring atoms of a step's edge (bare C and bare C)", "note": "Its own record lists a doubt. Its saddle is very loose, or another motion's.", "r²SCAN+rVV10": 1.08, "HSE06-D3(BJ)": 0.71, "rev-vdW-DF2": 0.69, "RPBE": 2.01}], "agreement": {"margin": 0.03, "all methods but RPBE": {"on_each_member's_sign": {"agree": 3, "disagree": 0}, "on_each_pair's_order": {"agree": 2, "disagree": 0, "too_close_to_tell": 1}}, "all methods": {"on_each_member's_sign": {"agree": 1, "disagree": 2}, "on_each_pair's_order": {"agree": 2, "disagree": 1}}, "HSE06-D3(BJ) against r²SCAN+rVV10": {"on_each_member's_sign": {"agree": 3, "disagree": 0}, "on_each_pair's_order": {"agree": 2, "disagree": 0, "too_close_to_tell": 1}, "mean_difference": -0.357, "mean_absolute_difference_as_percent_of_the_mean_size": 60.5, "mean_absolute_difference_in_changes_between_members_as_percent_of_their_mean_size": 11.2}, "rev-vdW-DF2 against r²SCAN+rVV10": {"on_each_member's_sign": {"agree": 3, "disagree": 0}, "on_each_pair's_order": {"agree": 2, "disagree": 0, "too_close_to_tell": 1}, "mean_difference": -0.18, "mean_absolute_difference_as_percent_of_the_mean_size": 30.5, "mean_absolute_difference_in_changes_between_members_as_percent_of_their_mean_size": 27.3}, "RPBE against r²SCAN+rVV10": {"on_each_member's_sign": {"agree": 1, "disagree": 2}, "on_each_pair's_order": {"agree": 2, "disagree": 0, "too_close_to_tell": 1}, "mean_difference": 1.07, "mean_absolute_difference_as_percent_of_the_mean_size": 181.9, "mean_absolute_difference_in_changes_between_members_as_percent_of_their_mean_size": 16.8}}}, {"quantity": "the adsorption energy, in eV", "methods_and_checks": ["Plane-wave PAW DFT on slabs in the DFT code, with no zero-point terms. A learned potential proposed the structures, r²SCAN+rVV10 converged them, and any other method is a single point on those. This sort of step missed our check against measurements. Against 3 measured activation energies of hydrides' and HCl's sticking on Si(001) and Ge(001), with zero-point terms added and the lowest of our mechanisms for each, r²SCAN+rVV10 was off by 0.33 eV on average (98% of their mean size), and too low in each. On the same structures the error was 0.26 eV (77%) in HSE06-D3(BJ), 0.21 eV (62%) in rev-vdW-DF2, 0.19 eV (57%) in RPBE. An apparent activation energy of sticking is only a rough measure of the saddle's energy from the gas. RPBE has no dispersion term, so can put a state that dispersion binds, as it does a large adsorbed molecule, far too high. The methods' agreement is therefore also counted without it."], "members": [{"member": "at an atom of a step's edge and a top atom bonded to it (bare C and bare Si)", "r²SCAN+rVV10": -0.73, "HSE06-D3(BJ)": -0.91, "rev-vdW-DF2": -0.68, "RPBE": 0.15, "ωB97M-V": -0.85}, {"member": "at an atom of a step's edge and the lower terrace's nearest (bare C and bare Si)", "r²SCAN+rVV10": -0.47, "HSE06-D3(BJ)": -0.87, "rev-vdW-DF2": -0.59, "RPBE": 0.53}, {"member": "at two neighbouring atoms of a step's edge (bare C and bare C)", "note": "Its own record lists a doubt. The program warned of one of its states in rev-vdW-DF2.", "r²SCAN+rVV10": -0.4, "HSE06-D3(BJ)": -0.57, "rev-vdW-DF2": -0.4, "RPBE": 0.24}], "agreement": {"margin": 0.03, "all methods but RPBE": {"on_each_member's_sign": {"agree": 3, "disagree": 0}, "on_each_pair's_order": {"agree": 3, "disagree": 0}}, "all methods": {"on_each_member's_sign": {"agree": 0, "disagree": 3}, "on_each_pair's_order": {"agree": 2, "disagree": 1}}, "HSE06-D3(BJ) against r²SCAN+rVV10": {"on_each_member's_sign": {"agree": 3, "disagree": 0}, "on_each_pair's_order": {"agree": 3, "disagree": 0}, "mean_difference": -0.25, "mean_absolute_difference_as_percent_of_the_mean_size": 46.9, "mean_absolute_difference_in_changes_between_members_as_percent_of_their_mean_size": 69.7}, "rev-vdW-DF2 against r²SCAN+rVV10": {"on_each_member's_sign": {"agree": 3, "disagree": 0}, "on_each_pair's_order": {"agree": 3, "disagree": 0}, "mean_difference": -0.0233, "mean_absolute_difference_as_percent_of_the_mean_size": 10.6, "mean_absolute_difference_in_changes_between_members_as_percent_of_their_mean_size": 51.5}, "RPBE against r²SCAN+rVV10": {"on_each_member's_sign": {"agree": 0, "disagree": 3}, "on_each_pair's_order": {"agree": 2, "disagree": 1}, "mean_difference": 0.84, "mean_absolute_difference_as_percent_of_the_mean_size": 157.5, "mean_absolute_difference_in_changes_between_members_as_percent_of_their_mean_size": 109.1}}}, {"quantity": "the reaction energy, in eV", "methods_and_checks": ["Plane-wave PAW DFT on slabs in the DFT code, with no zero-point terms. A learned potential proposed the structures, r²SCAN+rVV10 converged them, and any other method is a single point on those. This sort of step missed our check against measurements. Against 3 measured activation energies of hydrides' and HCl's sticking on Si(001) and Ge(001), with zero-point terms added and the lowest of our mechanisms for each, r²SCAN+rVV10 was off by 0.33 eV on average (98% of their mean size), and too low in each. On the same structures the error was 0.26 eV (77%) in HSE06-D3(BJ), 0.21 eV (62%) in rev-vdW-DF2, 0.19 eV (57%) in RPBE. An apparent activation energy of sticking is only a rough measure of the saddle's energy from the gas. RPBE has no dispersion term, so can put a state that dispersion binds, as it does a large adsorbed molecule, far too high. The methods' agreement is therefore also counted without it."], "members": [{"member": "at an atom of a step's edge and a top atom bonded to it (bare C and bare Si)", "r²SCAN+rVV10": -1.96, "HSE06-D3(BJ)": -2.32, "rev-vdW-DF2": -1.87, "RPBE": -0.48, "ωB97M-V": -2.23}, {"member": "at an atom of a step's edge and the lower terrace's nearest (bare C and bare Si)", "r²SCAN+rVV10": -2.25, "HSE06-D3(BJ)": -2.79, "rev-vdW-DF2": -2.28, "RPBE": -0.78}, {"member": "at two neighbouring atoms of a step's edge (bare C and bare C)", "note": "Its own record lists a doubt.", "r²SCAN+rVV10": -0.97, "HSE06-D3(BJ)": -1.55, "rev-vdW-DF2": -1.27, "RPBE": 0.35}], "agreement": {"margin": 0.03, "all methods but RPBE": {"on_each_member's_sign": {"agree": 3, "disagree": 0}, "on_each_pair's_order": {"agree": 3, "disagree": 0}}, "all methods": {"on_each_member's_sign": {"agree": 2, "disagree": 1}, "on_each_pair's_order": {"agree": 3, "disagree": 0}}, "HSE06-D3(BJ) against r²SCAN+rVV10": {"on_each_member's_sign": {"agree": 3, "disagree": 0}, "on_each_pair's_order": {"agree": 3, "disagree": 0}, "mean_difference": -0.493, "mean_absolute_difference_as_percent_of_the_mean_size": 28.6, "mean_absolute_difference_in_changes_between_members_as_percent_of_their_mean_size": 17.2}, "rev-vdW-DF2 against r²SCAN+rVV10": {"on_each_member's_sign": {"agree": 3, "disagree": 0}, "on_each_pair's_order": {"agree": 3, "disagree": 0}, "mean_difference": -0.08, "mean_absolute_difference_as_percent_of_the_mean_size": 8.1, "mean_absolute_difference_in_changes_between_members_as_percent_of_their_mean_size": 30.5}, "RPBE against r²SCAN+rVV10": {"on_each_member's_sign": {"agree": 2, "disagree": 1}, "on_each_pair's_order": {"agree": 3, "disagree": 0}, "mean_difference": 1.42, "mean_absolute_difference_as_percent_of_the_mean_size": 82.4, "mean_absolute_difference_in_changes_between_members_as_percent_of_their_mean_size": 12.5}}}]}